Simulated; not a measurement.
{"formula": "BaScO(AsO4)", "space_group": "C2/c", "property": "effective masses", "method": {"name": "r²SCAN without spin–orbit coupling or phonons, as the bare bands' conductivity masses, averaged over each edge's carriers at 300 K", "program": "The DFT code and BoltzTraP2 26.3.1", "known_error": "In our tests against HSE06 with spin–orbit coupling, r²SCAN's mean masses were 8% off for the electrons of 12 semiconductors and 13% off for the holes of nine, which were mostly too light."}, "notes": ["A carrier's mass is the harmonic mean over directions.", "The distance to the next band is the least at one k-point, among the states within 0.1 eV of the edge.", "Values are capped at 50 mₑ. A heavier mass is only rough, and the interpolation's noise can make it far too light.", "Coordinates of k are in the reciprocal axes of the conventional cell.", "The remaining notes are on the crystal's structure and ground state.", "The gap in r²SCAN is typically 20 to 30% too narrow, by our tests."], "caution": "Some of these results are doubtful; see the notes after them.", "structure": {"cell": {"a": 7.164, "b": 9.616, "c": 7.427, "beta": 112.84}, "sites": [["Ba", "4e", 0, 0.33, 0.25], ["Sc", "4a", 0, 0, 0], ["As", "4e", 0, 0.6878, 0.25], ["O", "4e", 0, 0.0683, 0.25], ["O", "8f", 0.0953, 0.2106, 0.6187], ["O", "8f", 0.1783, 0.4164, 0.9112]], "relaxed_in": "r²SCAN", "starting_structure": "a calculated one from the Alexandria database"}, "values": {"electron_mass_mₑ": 0.56, "electron_masses_by_direction_mₑ": {"at 17° from the normal to the bc plane": 0.47, "along b": 0.53, "at 17° from c": 0.71}, "electron_density_of_states_mass_mₑ": 0.55, "effective_density_of_conduction_states_at_300_K_per_cm3": 1e+19, "conduction_bottom_at": "Γ", "distance_to_the_next_conduction_band_eV": 1.11, "hole_mass_mₑ": 1.5, "hole_masses_by_direction_mₑ": {"along c": 0.49, "normal to the bc plane": "over 50", "along b": "over 50"}, "hole_density_of_states_mass_mₑ": 9.8, "effective_density_of_valence_states_at_300_K_per_cm3": 7.7e+20, "valence_top_at": "zone-boundary point k = (0.5, 0.5, 0)", "distance_to_the_next_valence_band_eV": 0.07}, "ground_state": {"method": "r²SCAN", "program": "dft", "energy_above_hull_meV_per_atom": 62, "magnetic_order": "none"}, "notes_on_the_results": {"notes": ["The valence band comes within 0.02 eV of its top at Γ too.", "Holes, whose edge lies at the zone-boundary point k = (0.5, 0.5, 0): 0.49 mₑ along c, 210 normal to the bc plane and 220 along b, with a harmonic mean of 1.46. Their band comes within 0.02 eV of that edge at Γ, where the gap counts as direct. Their density-of-states mass, with all bands and valleys, is 9.80 mₑ. At the edge's own wavevector, the next band lies 0.14 eV lower. Among the states within 0.1 eV of the edge, that vertical distance falls to about 0.07 eV.", "HSE06 puts a band edge in another valley, so the masses may differ from these."]}, "run_times": {"this_property": ["r²SCAN single point with band energies, 5 runs (16 atoms, 45 k-points): from 12 s (bands at 72 k-points) to 36 s (bands at 296 k-points) on 16 vCPUs (AMD EPYC), summing to 95 s.", "BoltzTraP2, band interpolation and Boltzmann transport (16 atoms, 4 bands, 593 irreducible k-points): 6 s on 4 vCPUs (AMD EPYC).", "Together these used 26 vCPU-minutes."]}}